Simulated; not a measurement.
{"formula": "KZnAs", "space_group": "P-6m2", "property": "Raman spectrum", "method": {"name": "harmonic modes at Γ, from force constants by displacements in r²SCAN+rVV10, and Born charges and Raman tensors by perturbation theory in r²SCAN, with Placzek's formula for a powder's areas at 532 nm and 300 K, off resonance", "program": "The DFT code, with our own scripts for the modes, their symmetries and their areas", "known_error": "In our tests on 40 insulators, half of 110 measured Raman lines were met within 1.4%, and nine in ten within 7%; the line of largest area was the one that is measured strongest in 8 of 10 crystals (whose spectra we took from memory), and no efficiency was set against a measured one."}, "notes": ["Strongest means of largest area. Widths aren't calculated, and a narrow line may stand taller.", "Only a few kinds of bond are examined in naming a mode's motion, so it may also stretch others.", "Stability away from Γ wasn't calculated.", "The remaining notes are on the crystal's structure and ground state.", "A real form can lie above another if it is made at high pressure or temperature. DFT can also misrank two forms, as r²SCAN puts rutile above anatase, and hcp Co above bcc."], "caution": "Some of these results are doubtful; see the notes after them.", "structure": {"cell": {"a": 4.185, "c": 5.116}, "sites": [["K", "1a", 0, 0, 0], ["Zn", "1d", "1/3", "2/3", 0.5], ["As", "1f", "2/3", "1/3", 0.5]], "relaxed_in": "r²SCAN+rVV10", "starting_structure": "a calculated one from the Materials Project"}, "values": {"lines_allowed_by_symmetry": 2, "strongest_line_cm-1": 248, "strongest_line_percent_of_area": 85, "strongest_line_efficiency_1e-9_per_cm_per_sr": 4400, "total_efficiency_1e-9_per_cm_per_sr": 5200, "lines": [{"frequency_cm-1": 101, "symmetry": "E′", "area_percent_of_strongest": 18, "kinetic_energy_and_motion": "K 78%"}, {"frequency_cm-1": 248, "symmetry": "E′", "area_percent_of_strongest": 100, "kinetic_energy_and_motion": "Zn 52%, As 48%; stretches Zn–As"}], "optical_modes_by_where_symmetry_allows_them": {"infrared": "2A2″", "Raman and infrared": "2E′"}, "mean_electronic_permittivity": 8.24}, "ground_state": {"method": "r²SCAN+rVV10", "program": "dft", "energy_above_hull_meV_per_atom": 10, "magnetic_order": "none"}, "notes_on_the_results": {"notes": ["With a least direct gap of only 0.86 eV in r²SCAN+rVV10, the Raman strengths are rough, and in our test a gap of 1.2 eV gave ZnO the wrong strongest line. They grow fast as a gap narrows, so any error in the gap shows in them, and a laser of 2.33 eV that is near the real gap, or above it, gives other strengths, by resonance.", "Polar modes are given at their transverse frequencies, with only the Raman area that is scattered within about 15 cm⁻¹ of those. Their longitudinal and oblique waves scatter at other frequencies, up to 274 cm⁻¹, and are left out of the lines, the total and the shares.", "The remaining notes are on the crystal's structure and ground state.", "The crystal lies 10 meV per atom above another structure of this formula, a measured one (COD 7221178) in space group P6_3/mmc.", "At its size, the gap in r²SCAN+rVV10 is typically 20 to 40% too narrow, by our tests, and can be under half the real one."]}, "run_times": {"this_property": ["r²SCAN+rVV10 finite-difference Γ-point phonons with their ground state (3 atoms, 384 k-points): 58 s on 4 vCPUs (Intel Xeon).", "r²SCAN DFPT permittivity and Born charges with their ground state (3 atoms, 384 k-points, 800-point k-mesh for the density and further k-points of its own for the field's response): 52 s on 4 vCPUs (AMD EPYC).", "r²SCAN DFPT Raman tensors and χ⁽²⁾ with their ground state (3 atoms, 180 k-points, 1,440-point k-mesh for the density and further k-points of its own for the field's response): 4.9 min on 16 vCPUs (Intel Xeon).", "Together these used 86 vCPU-minutes."]}}